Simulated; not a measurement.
{"formula": "Ni8N", "space_group": "Fm-3m", "property": "surface energy and work function", "of": {"face": "(1 1 1)", "terminations": ["N, with 4 Ni at 1.06 Å beneath it as cut", "4 Ni, with 4 Ni at 2.02 Å beneath it as cut"]}, "method": {"name": "r²SCAN on a slab", "program": "dft", "known_error": "In our r²SCAN tests on four faces of Fe and Ni, work functions were 0.25 to 1.0 eV too low, and Fe's mean surface energy matched measurement; other magnets' are untested."}, "notes": ["The slab was started in the crystal's magnetic order, and no other was tried at the face.", "The surface stress is rough: in our test on one face of a metal, it went from 0.8 to 1.9 N/m with the mesh and the thickness.", "The moments are sizes, for each element's outermost atoms, however deep those lie. Each is within a sphere whose radius is about 0.4 of its atom's shortest bond, so a change in that bond at the face changes the value by that alone.", "The cut breaks 54.2 Ni–Ni (2.53 to 2.60 Å) and 13.6 Ni–N (1.84 Å) bonds per nm², for the two new faces together.", "The slab's two sides differ, so its energy and stress are their means, and any pair of numbers is in the order of the terminations.", "The slab is bare and stoichiometric. A learned potential (PET-OMat) chose its cut and starting positions, from which r²SCAN relaxed it, with its middle held. A reconstruction may have been missed, and no other thickness was tried.", "The remaining notes are on the crystal's structure and ground state.", "r²SCAN can give a metal moments that are too large, or that the real one lacks, and can choose the wrong order."], "structure": {"cell": {"a": 7.147}, "sites": [["Ni", "8c", 0.25, 0.25, 0.25], ["Ni", "24e", 0.2576, 0, 0], ["N", "4a", 0, 0, 0]], "relaxed_in": "r²SCAN", "starting_structure": "a guess, made by putting other elements into another crystal's structure, and relaxing or resizing it with learned potentials", "slab": {"atoms": 27, "thickness_A": 12.4, "surface_cell": {"a": 5.05, "b": 5.05, "gamma": 120.0}}}, "values": {"mean_surface_energy_J_per_m2": 1.92, "work_function_eV": [5.5, 4.83], "mean_tensile_surface_stress_averaged_over_directions_N_per_m": 3.2, "outer_atoms_move_out_from_slab_middle_A": [{"N": -0.16}, {"Ni": -0.04}], "moment_within_spheres_of_topmost_atoms_μB": [{"Ni": {"least": 0.32, "greatest": 0.98}}, {"Ni": 0.87}], "their_moment_within_spheres_in_the_crystal_μB": [{"Ni": {"least": 0.34, "greatest": 0.84}}, {"Ni": {"least": 0.34, "greatest": 0.84}}]}, "ground_state": {"method": "r²SCAN", "program": "dft", "energy_above_hull_meV_per_atom": 79, "magnetic_order": "ferromagnetic"}, "notes_on_the_results": {"notes": ["Another cut of this face gives 1.91 J/m².", "The remaining notes are on the crystal's structure and ground state.", "The crystal's relaxation began in space group I4/mmm with 9 atoms in the primitive cell, and ended within 0.03 Å of the higher symmetry of space group Fm-3m."]}, "run_times": {"this_property": ["The learned potential PET-OMat, first guess at the structure, which DFT may not use (9 atoms): 8 s on 4 vCPUs (AMD EPYC).", "The learned potential PET-OMat, screening and relaxations of candidate slabs, 3 runs (at most 96 atoms): from 38 s (1 face) to 2.2 min (7 faces) on 16 vCPUs (AMD EPYC), summing to 3.5 min.", "r²SCAN relaxation in a fixed cell, 5 runs (spin-polarised, cell with vacuum): from 46 s (27 atoms, 64 k-points, 4 steps) to 3.2 min (45 atoms, 48 k-points, 5 steps) on 16 vCPUs, summing to 8.9 min.", "r²SCAN single point, 6 runs (spin-polarised): from 42 s (27 atoms, 121 k-points, cell with vacuum) to 5.8 min (45 atoms, 88 k-points, cell with vacuum) on 16 vCPUs, summing to 22 min.", "r²SCAN single point, 3 runs (9 atoms, spin-polarised): from 2.6 min (2,299 k-points) to 10 min (2,288 k-points) on 4 vCPUs (Intel Xeon), summing to 18 min.", "Together these used 10 vCPU-hours.", "These runs were for 5 cuts of its faces together."]}}